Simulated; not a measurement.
{"formula": "CaSn4Se5", "space_group": "Immm", "property": "relaxed structure and formation energy", "method": {"name": "r²SCAN+rVV10", "program": "dft", "known_error": "On compounds with a large volume per atom in our tests, it missed measured formation enthalpies by 0.06 eV per atom and volumes by 1.7% on average. Its competing phases and elements may have used any of our builds. Put on one zero, their energies agreed within 0.13 meV per atom in nine of ten, but about one magnetic run in fifty ended in another state."}, "notes": ["A learned potential took the relaxation's first steps, and DFT finished it. No distortion of lower symmetry was looked for, except any that an order of spins or orbitals brings, so the crystal may be unstable against one.", "The values with spin–orbit coupling rest on a further run, with no atom moved. All the others leave it out.", "The hull is built from a list of measured and predicted phases of these elements, in the same method. Most of those were relaxed by a learned potential and then loosely by DFT, which in a few left the potential's cell as it was.", "A label such as Sn1 counts that element's sites, in the structure's order.", "The formation energy is relative to fcc Ca, grey Sn and trigonal Se.", "Our list of phases has no other structure of this formula, so none was compared."], "caution": "Some of these results are doubtful; see the notes after them.", "structure": {"cell": {"a": 4.233, "b": 5.978, "c": 21.226}, "sites": [["Ca", "2a", 0, 0, 0], ["Sn", "4i", 0, 0, 0.2006], ["Sn", "4i", 0, 0, 0.4007], ["Se", "2d", 0.5, 0, 0.5], ["Se", "4j", 0.5, 0, 0.0978], ["Se", "4j", 0.5, 0, 0.2999]], "relaxed_in": "r²SCAN+rVV10", "before_relaxation": {"source": "a calculated one from the Alexandria database", "space_group": "Immm", "cell": {"a": 4.278, "b": 6.034, "c": 21.452}, "sites": [["Ca", "2a", 0, 0, 0], ["Sn", "4i", 0, 0, 0.2005], ["Sn", "4i", 0, 0, 0.4008], ["Se", "2d", 0.5, 0, 0.5], ["Se", "4j", 0.5, 0, 0.0974], ["Se", "4j", 0.5, 0, 0.2998]]}}, "values": {"formation_energy_eV_per_atom": -0.799, "energy_above_hull_meV_per_atom": 51, "cohesive_energy_eV_per_atom": 3.76, "band_gap_eV": 0.14, "gap_is_direct": false, "least_direct_gap_eV": 0.25, "density_g_per_cm3": 5.63, "volume_Å3_per_atom": 26.85, "magnetic_order": "none", "formation_energy_with_spin_orbit_eV_per_atom": -0.79, "band_gap_with_spin_orbit_eV": 0.09, "least_direct_gap_with_spin_orbit_eV": 0.16, "dimensions_of_bonding": 3, "is_polar": false, "nearest_neighbours_Å": {"Ca–Se": 2.96, "Sn–Se": 2.99}, "neighbours": {"Ca": "6 Se (4 at 2.96 and 2 at 2.99 Å) [CaSe₆ octahedron]", "Sn1": "6 Se (4 at 2.99 and 2 at 3.04 Å) [SnSe₆ octahedron]", "Sn2": "6 Se (4 at 2.99 and 2 at 3.01 Å) [SnSe₆ octahedron]", "Se1": "4 Sn at 2.99 Å and 2 Ca at 2.99 Å", "Se2": "2 Ca at 2.96 Å and 4 Sn (2 at 2.99 and 2 at 3.04 Å)", "Se3": "6 Sn (4 at 2.99 and 2 at 3.01 Å)"}, "lowest_mixture_of_other_formulas": [{"formula": "SnSe", "space_group": "Pnma", "share_of_atoms": 0.8, "formation_energy_eV_per_atom": -0.478, "structure_is_from": "the Materials Project"}, {"formula": "CaSe", "space_group": "Fm-3m", "share_of_atoms": 0.2, "formation_energy_eV_per_atom": -2.337, "structure_is_from": "the Materials Project"}], "energy_above_that_mixture_meV_per_atom": 51}, "notes_on_the_results": {"notes": ["With a gap as narrow as this crystal's, r²SCAN+rVV10 can put the wrong valley lowest, as it does in Ge.", "Through its 6 Se, Ca shares edges with 2 Ca and 10 Sn, and corners with 2 Ca (Ca–Se–Ca 180°) and 4 Sn. Through its 6 Se, Sn1 shares edges with 1 Ca and 11 Sn, and corners with 2 Ca and 4 Sn (Sn–Se–Sn 180°). Through its 6 Se, Sn2 shares edges with 4 Ca and 8 Sn, and corners with 6 Sn (Sn–Se–Sn 179 to 180°).", "The relaxed crystal is itself among the listed phases, one from Alexandria.", "No moments survive from a start with parallel spins.", "The band gap is indirect, from a point near k = (0, 0.48, 0) to the zone-boundary point k = (0.5, 0.5, 0). The least direct gap lies at a point near k = (0, 0.48, 0). Here k is in the reciprocal axes of the conventional cell.", "Spin–orbit coupling changes the gap by at most a third, and on average narrows the direct gaps by under a third of the least one, so the bands are taken not to be inverted by it.", "In r²SCAN+rVV10, a gap as narrow as this crystal's is often half the real one, or less."]}, "run_times": {"relaxation_and_ground_state": ["The learned potential PET-MAD, first guess at the structure, which DFT may not use (10 atoms): 9 s on 4 vCPUs (AMD EPYC).", "r²SCAN+rVV10 single point, 5 runs (10 atoms): from 7 s (48 k-points, light settings) to 34 s (36 k-points, spin-polarised) on 4 vCPUs, summing to 79 s.", "r²SCAN+rVV10 relaxation (10 atoms, 80 k-points, 6 steps): 10 s on 16 vCPUs (AMD EPYC).", "r²SCAN+rVV10 single point with band energies, 2 runs (10 atoms, 96 k-points): 9 s (bands at 39 k-points) and 11 s (bands at 110 k-points) on 16 vCPUs (AMD EPYC).", "r²SCAN+rVV10 single point with band energies, 2 runs (10 atoms, 96 k-points): 11 s (bands at 10 k-points) and 35 s (bands at 22 k-points) on 4 vCPUs.", "r²SCAN+rVV10+SOC single point with band energies, 2 runs (10 atoms, 48 k-points): 12 s (bands at 10 k-points) and 22 s (with a search for the band edges over many further k-points) on 16 vCPUs (AMD EPYC).", "Together these used 26 vCPU-minutes."]}}